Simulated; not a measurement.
{"step": "PtF2* + H* → PtF* + HF*", "face": "PtSi(011)", "about": "Part of a network of reactions for the thermal atomic layer deposition of PtSi on itself. The slab was cut from the crystal at rev-vdW-DF2's lattice (a = 5.657, b = 3.626, c = 5.967 Å), and is 8.2 Å thick, with its lowest 50% of atoms held and Si outermost. In rev-vdW-DF2 it had the lowest surface energy of 37 endings of 9 low-index faces that aren't polar, each in its smallest cell, at chemical potentials midway between those of the film's equilibria with its two neighbouring solids. In rev-vdW-DF2's tests of this slab with Cl, CO and an adatom, a finer k-mesh than the energies' moved an energy of adsorption by up to 0.02 eV (1.4%), and more held layers by 0.11 eV (9.7%), where the percentages are of those energies' mean size.", "method": "Plane-wave PAW DFT in our DFT code. rev-vdW-DF2 made the structures and vibrations, from starts that learned potentials proposed, and r²SCAN+rVV10, optB88-vdW and RPBE are single points on those structures. optB88-vdW is close kin to rev-vdW-DF2, so their agreement shows little, and RPBE has no dispersion, so it binds large fragments too weakly. A star marks what is adsorbed. Each fragment is alone in its cell on a clean face, where a film that grows is crowded and rough. Energies are electronic, with no zero-point energy unless they say so. The slab is Pt48Si48, with its lowest 48 atoms held, in a cell of 1.58 nm² by 25 Å, with a dipole correction. Its k-mesh is 2×2 shifted for structures and 2×2 shifted for energies, which are extrapolated from a Gaussian smearing of 0.2 eV. Each energy had a search for lower electronic states. rev-vdW-DF2's also tested for a magnet, and the other methods have spin only where it found one. Wavenumbers are with the slab held still, so by the reduced mass the stretch of a bond to one of its atoms is too low, by up to about half where that atom is much the lighter. Reactants and products are each at their lowest found, and apart, from runs that aren't among those timed here. Atoms count as bonded within 1.22 times the sum of their covalent radii plus 0.1 Å, and hollows of different stacking aren't told apart.", "search": "The learned potential PET-MAD began 36 scans and 80 guesses with the bonds half made, and refined the lowest. Another learned potential climbed from 32 copies of the lowest tops. A second search began from a low pose of PtF2* that DFT had relaxed. DFT tried 3 of the lowest paths, and a lower one may exist. Moves between sites and conformers are taken to be faster than the step. One calculator jumped between all these structures, which is the likely cause of any warning on its trajectory's energy.", "known_errors": ["Against 15 barriers of small molecules on Ru, Rh, Ir and NiAl, derived from measurements (three are those of functionals that match molecular beams, one of them RPBE), the mean absolute error was 0.41 eV (46% of the mean size) in rev-vdW-DF2, 0.50 (55%) in r²SCAN+rVV10, 0.35 (39%) in optB88-vdW and 0.16 (18%) in RPBE. On average rev-vdW-DF2 put the 7 from the gas 0.56 eV (77%) too low, the 5 splittings on the surface 0.29 eV (31%) too low and the 3 recombinations 0.28 eV (22%) too high. In rev-vdW-DF2, 29 differences between them of over 0.2 eV (0.87 on average) were 58% off, and 86% had the right sign. So rev-vdW-DF2 missed our pass mark (0.2 eV and 25%, with differences under 50% off and 85% right in sign). RPBE met it. Trends between faces are barely tested. No measured case had a halogen, a precursor or a large ligand, or was on Mo or a silicide.", "In all 26 whole reactions that were checked against tabulated enthalpies (of metal halides, carbonyls and RuO₄), all four methods put the way from the gaseous precursor to the film too far uphill, by a mean 1.6 to 1.9 eV a molecule (47% to 57% of the mean size). Their spread doesn't show this error, and how it's shared among the steps is unknown.", "A random 162 steps were searched again on PET-MAD alone, about three times as hard and from another seed. In rev-vdW-DF2 its top was over 0.1 eV lower (about 14% of a typical barrier) in 24, and that much higher in 11. Only 10 of the lower ones were converged saddles that lead to the products, and those were at most 0.5 eV lower.", "As a test of the program alone, VASP made r²SCAN+rVV10 single points on the same structures for 1099 steps of smaller fragments without spin. Its barriers differed from our DFT code's by a mean 0.004 eV (0.6% of their mean size), and by at most 0.03."], "outcome": "On the lowest proposed path DFT couldn't converge this step's saddle, so the barrier is only an estimate, which may be too high or too low. The top is no stationary point: DFT relaxed it with its reacting coordinates held where PET-MAD's path was highest, and with springs on any other bond within the adsorbate that was about to part. Its distances from the slab were held too, as a first relaxation slid away from that point or was otherwise unsound. ", "reaction_energy_eV": {"rev-vdW-DF2": -0.39, "r²SCAN+rVV10": -0.28, "optB88-vdW": -0.28, "RPBE": -0.54, "range": "0.26 eV, 70% of their mean size (0.11 eV without RPBE)", "signs": "agree"}, "in_rev-vdW-DF2": {"apart": {"PtF2*": "Pt to 1 Pt and 2 Si", "H*": "H to 1 Si", "PtF*": "Pt to 2 Pt and 2 Si", "HF*": "no bond to the slab"}, "at_the_top": {"bonds_to_the_slab_Å": {"Pt1–Si(s)": [2.37], "Pt1–Pt(s)": [2.98], "F2–Si(s)": [1.68], "H4–Si(s)": [1.79]}, "own_bonds_Å": {"Pt1–F2": 2.24, "Pt1–F3": 2.04}, "bader_charge_e": -1.13, "bader_charges_e": {"Pt1": 0.05, "F2": -0.82, "F3": -0.57, "H4": 0.2}, "work_function_eV": {"clean": 5.07, "with_it": 5.22}, "d_band_centre_of_the_bonded_atoms_when_clean_eV": -3.52, "largest_move_of_a_slab_atom_Å": 0.15, "wavenumbers_cm-1": "1312i 14i 35 43 80 151 198 231 469 512 684 1038", "structure_Å": "Pt1 0.00 0.00 1.85; F2 0.87 2.03 1.48; F3 -0.47 -1.83 2.61; H4 -0.06 -2.35 1.53; Pt(s) -0.67 0.71 -0.97; Si(s) 0.14 -1.46 -0.01; Si(s) 1.27 1.95 -0.15"}}, "notes": ["Past the top further bonds part, to give Pt* + HF* + F*, so the path doesn't end at the equation's products, and any backward rate follows only from detailed balance."], "notes_on_the_results": {"doubts": ["The minimum just before the top, with the reactants side by side, lies 0.30 eV below them apart, so the barrier from there is that much higher."]}, "run_times": ["a search for a fragment's poses with the learned potential PET-MAD (99 atoms): 566 s on 16 vCPUs (AMD EPYC).", "a search for a step's saddles with the learned potential PET-MAD, 2 runs (100 atoms): 1,464 to 2,586 s each on 16 vCPUs (AMD EPYC).", "rev-vdW-DF2 search for a saddle and its ends in our DFT code, with the learned potential PET-MAD choosing the steps, 2 runs (100 atoms): 2,559 to 5,486 s each on 16 vCPUs (AMD EPYC).", "rev-vdW-DF2 relaxation of a slab in our DFT code (96 atoms): 43 s on 16 vCPUs (AMD EPYC).", "rev-vdW-DF2 single point on a slab in our DFT code, with a search for lower electronic states, 3 runs (96 to 100 atoms): 25 to 364 s each on 16 vCPUs (AMD EPYC).", "r²SCAN+rVV10 single point on a slab in our DFT code, with a search for lower electronic states, 2 runs (96 to 100 atoms): 137 to 154 s each on 16 vCPUs (AMD EPYC).", "optB88-vdW single point on a slab in our DFT code, with a search for lower electronic states, 2 runs (96 to 100 atoms): 42 to 45 s each on 16 vCPUs (AMD EPYC).", "RPBE single point on a slab in our DFT code, with a search for lower electronic states, 2 runs (96 to 100 atoms): 25 to 44 s each on 16 vCPUs (AMD EPYC, Intel Xeon).", "searches for saddles and their ends with a learned potential, and not DFT (100 atoms): 8 s on one shared H100.", "rev-vdW-DF2 relaxation of a held top in our DFT code, with the learned potential PET-MAD choosing the steps, 2 runs (100 atoms): 88 to 90 s each on 16 vCPUs (AMD EPYC).", "rev-vdW-DF2 force constants of an adsorbate by finite differences in our DFT code (100 atoms): 598 s on 16 vCPUs (AMD EPYC)."]}